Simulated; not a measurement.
{"formula": "PbGa2S4", "space_group": "Fddd", "property": "electric field gradients and quadrupole couplings", "method": {"name": "r²SCAN", "program": "dft", "known_error": "In our tests on 74 crystals, 83 quadrupole couplings of various elements lay typically 10% from the measured ones, and within 25% four times in five, though small ones can be far off."}, "notes": ["The gradients are for atoms at rest. Vzz is the tensor's principal value of largest size. A coupling is the size of eQVzz/h, for the isotope's tabulated quadrupole moment Q (Stone, IAEA, INDC(NDS)-0833, 2021). A site's number counts its element's sites in the structure's order.", "Spin–orbit coupling is left out, which can move the gradients at and beside Pb. In our tests it moved some heavy elements' by next to nothing, and Bi's in Bi₂Se₃ by over half.", "We haven't compared a gradient at Pb1, Pb2 and Pb3 with measurement, so the known error doesn't cover it.", "The remaining notes are on the crystal's structure and ground state.", "The gap in r²SCAN is typically 20 to 30% too narrow, by our tests.", "With spin–orbit coupling a gap in r²SCAN is usually too narrow, so it needn't be nearer the real one than the gap without."], "caution": "Some of these results are doubtful; see the notes after them.", "values": {"sites": {"Pb1": {"Vzz_1e21_V_per_m2": 6.28, "asymmetry": 0.24}, "Pb2": {"Vzz_1e21_V_per_m2": 8.96, "asymmetry": 0.07}, "Pb3": {"Vzz_1e21_V_per_m2": 8.31, "asymmetry": 0.06}, "Ga1": {"Vzz_1e21_V_per_m2": -3.71, "asymmetry": 0.14, "Vzz_axis": "at 15° to its shortest bond (to S)", "isotope": "69Ga", "quadrupole_coupling_size_MHz": 15.3, "highest_NQR_line_MHz": 7.69}, "Ga2": {"Vzz_1e21_V_per_m2": -3.45, "asymmetry": 0.07, "Vzz_axis": "at 21° to its shortest bond (to S)", "isotope": "69Ga", "quadrupole_coupling_size_MHz": 14.3, "highest_NQR_line_MHz": 7.14}, "S1": {"Vzz_1e21_V_per_m2": -6.16, "asymmetry": 0.91, "isotope": "33S", "quadrupole_coupling_size_MHz": 10.3, "highest_NQR_line_MHz": 5.84}, "S2": {"Vzz_1e21_V_per_m2": -6.02, "asymmetry": 0.99, "isotope": "33S", "quadrupole_coupling_size_MHz": 10.1, "highest_NQR_line_MHz": 5.81}, "S3": {"Vzz_1e21_V_per_m2": 7.37, "asymmetry": 0.7, "isotope": "33S", "quadrupole_coupling_size_MHz": 12.4, "highest_NQR_line_MHz": 6.67}, "S4": {"Vzz_1e21_V_per_m2": 8.35, "asymmetry": 0.66, "isotope": "33S", "quadrupole_coupling_size_MHz": 14.0, "highest_NQR_line_MHz": 7.5}}}, "structure": {"origin_choice": 2, "cell": {"a": 12.223, "b": 20.526, "c": 20.923}, "sites": [["Pb", "8a", 0.125, 0.125, 0.125], ["Pb", "8b", 0.125, 0.125, 0.625], ["Pb", "16g", 0.125, 0.125, 0.3728], ["Ga", "32h", 0.0858, 0.3039, 0.2499], ["Ga", "32h", 0.1236, 0.2626, 0.7504], ["S", "32h", 0.0008, -0.0001, 0.9176], ["S", "32h", 0.001, 0.2503, 0.6679], ["S", "32h", 0.005, 0.3449, 0.4992], ["S", "32h", 0.0152, 0.0778, 0.7509]], "relaxed_in": "r²SCAN", "starting_structure": "a calculated one from the Materials Project"}, "ground_state": {"method": "r²SCAN", "program": "dft", "energy_above_hull_meV_per_atom": 0, "magnetic_order": "none"}, "notes_on_the_results": {"notes": ["By Löwdin's projections, Ga1's p orbital along the axis of Vzz holds 0.57 electrons, and the two across it 0.55 each on average; Ga2's p orbital along the axis of Vzz holds 0.57 electrons, and the two across it 0.55 each on average. These counts move charge from anions to cations, so they compare only between sites with like neighbours, and to about 0.03 electron. In our tests an imbalance of under 0.2 electron followed the gradient poorly.", "Where the asymmetry is near 1, Vzz's sign and axis say little.", "The remaining notes are on the crystal's structure and ground state.", "Learned potentials relaxed some other structures of this formula and put them higher, and DFT didn't calculate them, so one may still be lower.", "The ground state's band edges weren't searched for again with spin–orbit coupling, so its gap with that may be too wide."]}, "run_times": {"this_property": ["r²SCAN single point with electric field gradients (56 atoms, 32 k-points): 78 s on 16 vCPUs (Intel Xeon).", "r²SCAN single point (56 atoms, 32 k-points): 1.7 min on 16 vCPUs (Intel Xeon).", "Together these used 48 vCPU-minutes."]}}